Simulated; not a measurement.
{"formula": "Ru2RhAl3", "space_group": "Cmmm", "property": "optical response and colour of a metal", "method": {"name": "r²SCAN", "program": "dft", "known_error": "In our tests on 21 metals, its reflectance near 633 nm missed the measured one by 4 percentage points in the median, but by 19 to 28 in copper, TiN and AuAl₂, and in an earlier test by 38 in VN."}, "notes": ["The spectrum is that of independent particles, without local fields or spin–orbit coupling. The free electrons' damping isn't calculated, but taken as 0.1 eV. The transitions between bands are smeared by 0.1 eV, and their lifetimes, which would smooth peaks and dips, are left out.", "A reflectance is a flat surface's at normal incidence, and the colour is that of its mirror reflection in daylight. They and ε are means over polarisations. The film is free-standing and has that mean ε, and the sunlight is AM1.5G. The sphere is far smaller than the wavelength, and a value for a range is a mean over photon energy. The dip is the lowest clear local minimum from 390 to 750 nm, and its place is only rough.", "The lowest plasmon is taken as the first energy at which ε₁ rises through zero with an ε₂ under 2, or under 5 if that zero is sharp. The strongest peak of energy loss can lie far higher. Over 8 eV ε₁ often grazes zero, so the plasmon can be many eV wide, and another zero could have counted. Its energy hasn't been tested against measurement."], "values": {"unscreened_plasma_energy_of_free_electrons_eV": 6.34, "least_unscreened_plasma_energy_over_polarisations_eV": 5.8, "polarisation_of_plasmon_and_onset": "along c", "lowest_plasmon_eV": 20.96, "interband_onset_eV": null, "reflectance_percent": {"450 nm": 40, "550 nm": 34, "633 nm": 35, "650 nm": 38}, "permittivity_at_633_nm": {"ε1": 0.03, "ε2": 6.4}, "dip_in_reflectance": {"wavelength_nm": 600, "reflectance_percent": 32}, "interband_ε2": {"0.5 eV": 40, "0.75 eV": 15, "1 eV": 9.3, "1.25 eV": 6.5, "1.5 eV": 5.5, "2 eV": 6.1, "3 eV": 11, "5 eV": 5.5}, "colour_CIELAB": {"L*": 65, "a*": 2, "b*": -6, "C*": 7}, "sunlight_absorbed_by_an_opaque_piece_percent": 39, "daylight_through_a_10_nm_film_percent": 46, "width_of_hyperbolic_range_eV": 0.0, "absorption_of_a_small_sphere_in_water_um2_per_um3": {"400 to 700 nm": 21, "700 to 1350 nm": 9.3}, "mean_interband_ε2_from_800_to_2500_nm": 12}, "structure": {"cell": {"a": 4.213, "b": 12.64, "c": 2.98}, "sites": [["Ru", "4i", 0, 0.335, 0], ["Rh", "2a", 0, 0, 0], ["Al", "2c", 0.5, 0, 0.5], ["Al", "4j", 0, 0.1689, 0.5]], "relaxed_in": "r²SCAN", "starting_structure": "a guess, made by putting other elements into another crystal's structure, and relaxing or resizing it with learned potentials"}, "ground_state": {"method": "r²SCAN", "program": "dft", "energy_above_hull_meV_per_atom": 7, "magnetic_order": "none"}, "notes_on_the_results": {"notes": ["The free electrons' plasma energy is 6.34 eV (6.5 along a, 5.8 along b and 6.7 along c). The plasmon is given for light polarised along c, where the crystal conducts best. That polarisation's ε₁ first rises through zero at 1.99 eV, but with an ε₂ of 7.2 that is too damped to count as a plasmon. The lowest zero that is sharp, or has little loss, is the plasmon at 20.96 eV.", "Up to 8 eV, the mean ε₂ of the transitions between bands has local peaks of 11 at 2.9 eV and 9.8 at 7.0 eV. For light polarised along c, the ε₂ of the transitions between bands is already over 1 at 0.3 eV, the lowest energy that is looked at, so no onset is given. A clear window, in which it stays under 1 just above the plasmon, is looked for only where the plasmon lies under 5 eV.", "At 633 nm, by axis, ε is 0.42 + 6.1i along a, 0.07 + 6.0i along b and −0.41 + 7.0i along c. Depending on the polarisation, it reflects 33% along a, 34% along b and 38% along c, a contrast of 5 points.", "Between 0.5 and 5 eV, a small sphere of it in water absorbs with its most prominent peak at 1.80 eV, where its cross-section for each volume is 32 μm² per μm³ and ε is −3.1 + 5.7i for the polarisation that absorbs most. By 5 eV that cross-section has risen further, to 69. The sphere's plasmon needs ε₁ near −3.5 and a small ε₂.", "From 4.15 eV to 4.58 eV, ε₁ is negative for one polarisation and positive for another, and that is the widest of several such stretches. But to count as hyperbolic it has to be larger in size than ε₂ in both, and no such range is 0.05 eV wide. Within that stretch it comes nearest at 4.26 eV, where ε is 0.82 + 9.7i along a, −0.99 + 9.6i along b and 0.84 + 8.6i along c."]}, "run_times": {"this_property": ["r²SCAN single point with independent-particle optics (6 atoms, 720 k-points, 180-point k-mesh for the optics, 71 bands, k·p interpolation between the k-points): 39 s on 4 vCPUs (Intel Xeon)."]}}